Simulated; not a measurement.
{"formula": "MgCrF4", "space_group": "C2/c", "property": "relaxed structure and formation energy", "method": {"name": "r²SCAN+U (U = 1 eV on Cr)", "program": "dft", "known_error": "On oxides and halides with a U in our tests, it missed measured formation enthalpies by 0.03 eV per atom and volumes by 1% on average. Its competing phases and elements may have used one too. Put on one zero, their energies agreed within 0.13 meV per atom in nine of ten, but about one magnetic run in fifty ended in another state."}, "notes": ["A learned potential took the relaxation's first steps, and DFT finished it. No distortion of lower symmetry was looked for, except any that an order of spins or orbitals brings, so the crystal may be unstable against one.", "The hull is built from a list of measured and predicted phases of these elements, in the same method. Most of those were relaxed by a learned potential and then loosely by DFT, which in a few left the potential's cell as it was.", "The energies of the metals with a U, and of O₂, F₂ and Cl₂, each have a shift that is fitted to measured formation enthalpies.", "In our tests on fluorides of Cr and Co, the method favoured the metal's higher valence by about 0.2 eV per metal atom, which bears on the energy above the hull.", "A label such as F1 counts that element's sites, in the structure's order.", "The formation energy is relative to hcp Mg, Cr's fitted energy and F₂'s fitted energy.", "The relaxed crystal is itself among the listed phases, one from the Materials Project.", "In our tests on five chlorides and bromides, the gap in r²SCAN with a U was up to 1.5 eV too narrow. We have tested no fluoride, whose gap may be several eV too narrow.", "r²SCAN+U can choose the wrong magnetic order, or give one to a crystal that really has none."], "caution": "Some of these results are doubtful; see the notes after them.", "values": {"formation_energy_eV_per_atom": -3.237, "energy_above_hull_meV_per_atom": 40, "band_gap_eV": 2.89, "gap_is_direct": false, "least_direct_gap_eV": 2.93, "density_g_per_cm3": 3.56, "volume_Å3_per_atom": 11.82, "magnetic_order": "ferromagnetic", "kind_of_order_is_decided_in_this_method": false, "net_moment_μB_per_formula_unit": 4.0, "dimensions_of_bonding": 3, "is_polar": false, "nearest_neighbours_Å": {"Mg–F": 1.93, "Cr–F": 1.98}, "neighbours": {"Mg": "6 F (2 at 1.93, 2 at 1.99 and 2 at 2.08 Å) [MgF₆ octahedron, angles 77 to 111°]", "Cr": "6 F (2 at 1.98, 2 at 1.99 and 2 at 2.66 Å) [CrF₄ square, angles 87 to 93°; 2 more F at 2.88 Å]", "F1": "2 Mg at 1.99 and 2.08 Å and 1 Cr at 1.99 Å", "F2": "1 Mg at 1.93 Å and 2 Cr at 1.98 and 2.66 Å"}, "shortest_distances_of_other_pairs_Å": {"Mg–Mg": 3.18, "Mg–Cr": 3.44, "Cr–Cr": 3.75}, "lowest_mixture_of_other_formulas": [{"formula": "MgF2", "space_group": "P4_2/mnm", "share_of_atoms": 0.5, "formation_energy_eV_per_atom": -3.849, "structure_is_from": "the Materials Project"}, {"formula": "CrF3", "space_group": "R-3c", "share_of_atoms": 0.444, "formation_energy_eV_per_atom": -3.044, "structure_is_from": "the Materials Project"}, {"formula": "Cr", "share_of_atoms": 0.056}], "energy_above_that_mixture_meV_per_atom": 40}, "structure": {"cell": {"a": 11.004, "b": 5.626, "c": 4.952, "beta": 112.22}, "sites": [["Mg", "4e", 0, 0.1778, 0.25], ["Cr", "4c", 0.25, 0.25, 0], ["F", "8f", 0.1031, 0.1044, 0.6683], ["F", "8f", 0.1324, 0.3711, 0.1885]], "relaxed_in": "r²SCAN+U (U = 1 eV on Cr)", "before_relaxation": {"source": "a calculated one from the Alexandria database", "space_group": "C2/c", "cell": {"a": 11.167, "b": 5.717, "c": 5.048, "beta": 112.21}, "sites": [["Mg", "4e", 0, 0.1777, 0.25], ["Cr", "4c", 0.25, 0.25, 0], ["F", "8f", 0.1031, 0.1028, 0.6662], ["F", "8f", 0.1328, 0.3713, 0.1924]]}}, "notes_on_the_results": {"notes": ["Through its 6 F, Mg shares edges with 2 Mg, and corners with 8 Cr. Through its 6 F, Cr shares corners with 8 Mg and 4 Cr (Cr–F–Cr 107°).", "Learned potentials relaxed some other structures of this formula and put them higher, and DFT didn't calculate them, so one may still be lower. The nearest are in space groups Ibam and I4/mcm, and are estimated to lie about 30 and 45 meV per atom higher.", "The lowest calculated mixture of competing phases rests on the fitted energy of Cr, with which that metal's compounds are usually off by 0.1 eV for each of its atoms, and seldom by over 0.3. Alloys and other metal-rich compounds of Cr are left out in r²SCAN+U, and one of them might lower the mixture.", "The magnetic order is undecided, since the lowest states are too close to rank with confidence.", "The gap depends on the order: in r²SCAN+U and on the same k-points, another state, with opposed spins and no net moment, has a gap that is 0.11 eV wider.", "Occupations of the d shells' natural orbitals, out of 1 for each spin, with U = 1 eV on Cr: Cr, majority 0.99 × 2, 0.98, 0.95, 0.17 and minority 0.13, 0.06, 0.05, 0.04, 0.03.", "The electrons with a U may settle in several states, and this is the lowest that a search found in this cell.", "The band gap is indirect, from Γ to a point near k = (0.82, 0, −0.46). Both edges of the gap belong to the majority spin. The least direct gap within one spin lies at Γ. Here k is in the reciprocal axes of the conventional cell."]}, "run_times": {"relaxation_and_ground_state": ["The learned potential PET-OMat, first guess at the structure, which DFT may not use (12 atoms): 9 s on 4 vCPUs (AMD EPYC).", "r²SCAN+U single point, 13 runs (spin-polarised): from 8 s (12 atoms, 60 k-points, light settings) to 16 s (24 atoms, 36 k-points, light settings) on 4 vCPUs (AMD EPYC), summing to 2.6 min.", "r²SCAN+U single point, 7 runs (spin-polarised): from 9 s (24 atoms, 32 k-points, light settings) to 41 s (24 atoms, 160 k-points) on 16 vCPUs (AMD EPYC), summing to 2.0 min.", "r²SCAN+U search for the lowest filling of the orbitals, 2 runs (12 atoms, 24 k-points, spin-polarised, light settings): 7 to 16 s each on 4 vCPUs (AMD EPYC).", "r²SCAN+U relaxation (12 atoms, 60 k-points, spin-polarised, 7 steps): 11 s on 16 vCPUs (AMD EPYC).", "r²SCAN+U single point with band energies, 3 runs (12 atoms, 320 k-points, spin-polarised): from 12 s (bands at 11 k-points) to 15 s (bands at 114 k-points) on 16 vCPUs (AMD EPYC), summing to 40 s.", "Together these used 59 vCPU-minutes."]}}